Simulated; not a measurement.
{"formula": "Tb5Tl3", "space_group": "I4/mcm", "property": "surface energy and work function", "of": {"face": "(1 0 1)", "termination": "Tb, with Tl at 0.42 Å beneath it as cut"}, "method": {"name": "r²SCAN on a slab", "program": "our DFT code"}, "notes": ["The cut breaks 19.4 Tb–Tl (3.15 to 3.58 Å), 15.8 Tb–Tb (3.12 to 3.90 Å) and 1.2 Tl–Tl (3.12 Å) bonds per nm², for the two new faces together.", "The slab is bare and stoichiometric. A learned potential (PET-OMat) chose its cut and starting positions, from which r²SCAN relaxed it.", "The values leave out spin–orbit coupling.", "The remaining notes are on the crystal's structure and ground state.", "Tb is calculated as trivalent, with its 4f electrons held in the core, so their moment and levels are left out. Its PAW file is pslibrary's, regenerated with an added f projector that was set by agreement with VASP.", "The ground state's values with spin–orbit coupling are our DFT code's without it, plus the changes that VASP finds in r²SCAN, since our DFT code can't add it with our PAW files that hold 4f electrons in the core."], "caution": "Some of these results are doubtful; see the notes after them.", "structure": {"cell": {"a": 12.106, "c": 6.231}, "sites": [["Tb", "4b", 0, 0.5, 0.25], ["Tb", "16k", 0.0836, 0.2167, 0], ["Tl", "4a", 0, 0, 0.25], ["Tl", "8h", 0.1597, 0.6597, 0]], "relaxed_in": "r²SCAN", "starting_structure": "a calculated one from the Materials Project", "slab": {"atoms": 32, "thickness_A": 11.1, "surface_cell": {"a": 9.11, "b": 9.11, "gamma": 83.3}}}, "values": {"surface_energy_J_per_m2": null, "work_function_eV": null}, "ground_state": {"method": "r²SCAN", "program": "our DFT code", "energy_above_hull_meV_per_atom": 5, "magnetic_order_without_4f_moments": "ferromagnetic"}, "notes_on_the_results": {"notes": ["More than 3.5 Å below the face, neighbouring atoms move 0.5 Å against each other as the slab relaxes, so it may no longer be a piece of this crystal. So its figures are unreliable, and none is given as a value.", "The remaining notes are on the crystal's structure and ground state.", "DFT often gives a metal weak moments, outside its 4f shells, that the real one lacks, so this one's may not be real. In the real crystal, ordered 4f spins can induce such weak moments, and set their order.", "Its lanthanide's own metal may have a lower magnetic order or stacking than we have counted, which could raise the energy above the hull slightly."], "on_the_method": {"known_error": "None applies, since it gives no value."}}, "run_times": {"this_property": ["The learned potential PET-OMat, first guess at the structure, which DFT may not use (16 atoms): 13 s on 4 vCPUs (AMD EPYC).", "The learned potential PET-OMat, screening and relaxations of candidate slabs, 3 runs (at most 96 atoms): from 82 s (1 face) to 4.6 min (12 faces) on 16 vCPUs, summing to 7.4 min.", "Our DFT code, r²SCAN relaxation in a fixed cell, 4 runs (spin-polarised, cell with vacuum): from 2.1 min (32 atoms, 18 k-points, 4 steps) to 9.3 min (64 atoms, 18 k-points, 5 steps) on 16 vCPUs (AMD EPYC), summing to 21 min.", "Our DFT code, r²SCAN single point, 7 runs (spin-polarised): from 2.5 min (32 atoms, 45 k-points, cell with vacuum) to 17 min (64 atoms, 36 k-points, cell with vacuum) on 16 vCPUs, summing to 55 min.", "Our DFT code, r²SCAN single point (16 atoms, 432 k-points, spin-polarised): 6.7 min on 4 vCPUs (Intel Xeon 6975P-C).", "Together these used 23 vCPU-hours.", "These runs were for 4 cuts of its faces together."]}}